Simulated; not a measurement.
{"formula": "Rh2Sb", "space_group": "Fm-3m", "property": "plasma frequency and Fermi velocity", "method": {"name": "r²SCAN", "program": "The DFT code and BoltzTraP2 26.3.1", "known_error": "In our tests on 28 metals, its plasma frequencies missed the measured ones by 13% in the median and were mostly too high, most of all in the magnets Fe and FeSn, at 1.7 and 2.6 times the measured."}, "notes": ["BoltzTraP2 interpolated the bands from 145 irreducible k-points. The sums over the Fermi surface are at 300 K, without spin–orbit coupling. The plasma frequency is Drude's, unscreened. All electrons are taken to have one mean free path λ, which isn't calculated. Correlations that make electrons heavier are left out."], "structure": {"cell": {"a": 5.994}, "sites": [["Rh", "8c", 0.25, 0.25, 0.25], ["Sb", "4a", 0, 0, 0]], "relaxed_in": "r²SCAN", "starting_structure": "a calculated one from the Alexandria database"}, "values": {"plasma_frequency_eV": 5.83, "rms_fermi_velocity_1e5_m_per_s": 7.64, "resistivity_times_mean_free_path_1e-16_ohm_m2": 11.4}, "ground_state": {"method": "r²SCAN", "program": "dft", "energy_above_hull_meV_per_atom": 1, "magnetic_order": "none"}, "notes_on_the_results": {"notes": ["On their own k-mesh, these sums have 0.40 states per eV and atom at the Fermi level."]}, "run_times": {"this_property": ["r²SCAN single point with band energies, 3 runs (3 atoms, 9×9×9 k-mesh): from 5 s (bands at 56 k-points) to 9 s (bands at 320 k-points) on 4 vCPUs (AMD EPYC), summing to 21 s.", "BoltzTraP2, band interpolation and Boltzmann transport, 2 runs (3 atoms, 4 bands): 10 s (56 irreducible k-points) and 10 s (145 irreducible k-points) on 4 vCPUs (AMD EPYC).", "Together these used 2.7 vCPU-minutes."]}}